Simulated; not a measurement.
{"formula": "KGdGeSe4", "space_group": "P2_1", "property": "band gap", "method": {"name": "HSE06, without phonons or spin–orbit coupling", "program": "dft", "known_error": "In our tests on 150 semiconductors to which it gave 1 to 4 eV, HSE06 missed the measured gap by 0.3 eV on average, and was up to about 1 eV too narrow in ionic ones."}, "notes": ["HSE06 with spin–orbit coupling isn't set up here for magnets.", "Coordinates of k are in the reciprocal axes of the conventional cell.", "The remaining notes are on the crystal's structure and ground state.", "r²SCAN+rVV10 can choose the wrong magnetic order, or give one to a crystal that really has none."], "caution": "The crystal's structure or ground state is in some doubt; see the notes after the results.", "structure": {"cell": {"a": 6.752, "b": 6.983, "c": 8.825, "beta": 107.96}, "sites": [["K", "2a", 0.2509, 0, 0.4398], ["Gd", "2a", 0.2685, 0.994, 0.9465], ["Ge", "2a", 0.2802, 0.529, 0.1784], ["Se", "2a", 0.0658, 0.5943, 0.9183], ["Se", "2a", 0.0787, 0.533, 0.349], ["Se", "2a", 0.4638, 0.2709, 0.7723], ["Se", "2a", 0.4904, 0.2536, 0.2118]], "relaxed_in": "r²SCAN+rVV10", "starting_structure": "a calculated one from the Open Quantum Materials Database"}, "values": {"band_gap_eV": 2.56, "gap_type": "indirect, but nearly direct", "valence_top_at": "Γ", "conduction_bottom_at": "zone-boundary point k = (0.5, 0, 0)", "least_direct_gap_eV": 2.59, "least_direct_gap_at": "Γ", "band_gap_with_spin_orbit_eV": null}, "ground_state": {"method": "r²SCAN+rVV10", "program": "dft", "energy_above_hull_meV_per_atom": 0, "band_gap_eV": 2.02, "magnetic_order": "antiferromagnetic", "kind_of_order_is_decided_in_this_method": false}, "notes_on_the_results": {"notes": ["The remaining notes are on the crystal's structure and ground state.", "The magnetic order is undecided, since the lowest states are too close to rank with confidence.", "The gap depends on the order: in r²SCAN+rVV10 and on the same k-points, another state, with a net moment of 7.0 μB per formula unit, has a gap that is 0.05 eV narrower."]}, "run_times": {"this_property": ["HSE06 single point with band energies (14 atoms, 3×3×3 k-mesh, bands at 11 k-points, spin-polarised): 3.5 min on 16 vCPUs (Intel Xeon)."]}}